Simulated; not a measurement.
{"material": "amorphous SiO₂/largely crystalline HfO₂ with an oxide layer of 50% W and 50% Zr", "family": "dipole layers between amorphous silica and largely crystalline hafnia", "design": {"dopant": "W", "codopant": "Zr", "share": 50}, "added_cations_1e14_per_cm2": {"W": 3.63, "Zr": 3.63}, "method": "Learned potentials made this structure. NEP89 quenched the two films, and PET-MAD relaxed them, and then, with every mass set to 25 u, melted the middle of the stack at 5000 K, held it at 3200 K for 4.5 ps, cooled it to 1400 K in 9 ps and then to 100 K, and relaxed it. r²SCAN at 500 eV (PAW, Γ point, dipole correction) then relaxed it for up to 12 steps, towards 0.12 eV/Å. Atoms tagged 0 stayed where the potentials put them, and those tagged 2 moved as one body. The undoped stacks' and crystalline oxides' values were calculated beforehand in the DFT code, with the same PAW files. A threshold shift is the vacuum step of a blank, which is the same stack with a layer of HfO₂, less this stack's.", "check_against_measurements": "This method missed its check: for six elements, differences between mean shifts were 0.32 V off, where 0.25 was allowed and predicting no change gives 0.44. That supports a large change's direction, and not its size. The other quantities are unchecked. No measured shift was compared for W. No measured shift was compared for Zr.", "limits": "There is no silicon channel, gate metal or fixed charge, and the layer was put at the interface by hand. The potentials have no explicit long-range electrostatics. PET-MAD's energies favour large dipoles more than r²SCAN's do, so it probably exaggerates differences between layers. The slab's free faces can set its gap. The melt's height is fixed by an assumed volume for each oxide, which the added thickness mostly repeats.", "note": "This is one small glass. Its step scatters from glass to glass by 0.6 to 1.2 V, depending on the layer, so only the mean of many is a prediction. A state's shares are as the DFT code divides it among the atoms, and another division would give other shares.", "zero_of_the_shifts": "The blank only adds HfO₂ to HfO₂, which should shift nothing, yet its vacuum step lies 0.26 ± 0.05 V from that of the stack with no layer, for an unknown cause. So the zero of these shifts is unsure by about that much, and those from the blank were mostly more negative than the measured ones. This layer's mean shift is negative from the blank and positive from the stack with no layer, so the calculation doesn't show which way it moves a threshold.", "threshold_shift_of_all_cells_V": {"mean": -0.053, "standard_error": 0.065, "cells": 128, "mean_from_the_stack_with_no_layer": 0.211}, "r2SCAN": {"vacuum_step_hafnia_less_silica_eV": -2.003, "slab_gap_eV": 3.022, "highest_filled_state_shares": {"O": 0.95, "Si": 0.03, "Hf": 0.01, "W": 0.01, "Zr": 0.0}, "lowest_empty_state_shares": {"O": 0.39, "Si": 0.0, "Hf": 0.02, "W": 0.55, "Zr": 0.04}, "threshold_shift_V": 0.51, "largest_force_left_eV_per_angstrom": 0.101, "dopants": {"W": {"effective_coordination_number": 4.08, "oxygen_bond_angstrom": 1.793, "share_of_its_oxygens_on_Si": 0.06, "share_of_its_oxygens_on_Hf": 0.44}, "Zr": {"effective_coordination_number": 5.55, "oxygen_bond_angstrom": 2.094, "share_of_its_oxygens_on_Si": 0.18, "share_of_its_oxygens_on_Hf": 0.64}}, "Si_O_Si_bridges": 44, "oxygens_on_one_Si": 8, "O_O_bonds": 0}, "HSE06_on_that_structure": {"vacuum_step_hafnia_less_silica_eV": -2.133, "slab_gap_eV": 4.141}, "structure_from_the_learned_potentials": {"cell_angstrom": [10.5, 10.5, 30.0], "elements": "O Si Si O O Si Si O O Si O O Si O O O O O Si O O O O O O O O O Si O O Si O O O Si Si O O O Si O O O Si O O Si O O Si Si Si O Si O O O O Si O O Si Si Si O Si Si O O O O Hf Hf O Hf Hf O O O Hf Hf O O O O O O O O O O Hf O O O Hf Hf Hf O O O O O O Hf O Hf O O O O O O O O O Hf Hf Hf O O O Hf O O O Hf O O Hf Hf Hf O O Hf O O Hf O O Hf O Hf O W O O O W O O O O W O Zr O O O O Zr O O O Zr W O O Zr O O", "tags": "1000101111101001001100001010101011101111000010000101110001101010001001101211121122121222121222211212211122211212112222212111111212112122221111221111111111111111111111111111", "positions_angstrom": [[10.167, 0.015, 10.174], [2.773, 7.508, 6.187], [5.548, 6.995, 6.992], [3.584, 1.217, 7.932], [2.479, 2.106, 10.154], [3.217, 6.475, 8.698], [10.35, 5.01, 10.696], [2.776, 3.176, 12.603], [3.713, 10.33, 10.371], [4.237, 9.856, 11.869], [8.302, 2.496, 9.32], [2.497, 7.604, 7.787], [10.109, 4.461, 15.715], [8.548, 8.969, 6.03], [0.393, 4.509, 6.766], [10.392, 8.948, 12.296], [6.854, 7.806, 7.504], [10.115, 5.268, 9.129], [3.712, 1.236, 9.551], [4.48, 8.246, 11.875], [9.142, 8.653, 8.6], [6.147, 5.694, 6.23], [2.276, 0.732, 5.8], [8.913, 0.657, 7.567], [1.303, 4.358, 10.893], [10.33, 0.14, 5.422], [10.25, 1.062, 12.765], [8.212, 4.478, 7.473], [9.789, 10.339, 11.778], [4.796, 1.503, 5.65], [9.164, 4.06, 11.274], [2.027, 4.667, 6.72], [3.095, 6.701, 10.258], [8.214, 10.124, 12.083], [5.108, 2.035, 9.874], [0.05, 9.358, 9.02], [5.307, 3.647, 9.662], [3.304, 10.287, 13.141], [5.665, 0.095, 12.062], [2.005, 7.689, 12.283], [6.69, 4.342, 6.931], [7.545, 0.778, 5.306], [4.416, 7.71, 6.035], [2.776, 3.269, 6.31], [7.06, 0.5, 11.405], [5.593, 3.934, 8.073], [2.401, 5.958, 5.752], [9.656, 5.201, 7.582], [9.346, 6.672, 6.971], [7.438, 2.058, 11.749], [8.824, 0.057, 6.035], [2.649, 3.47, 11.022], [0.641, 7.802, 11.465], [0.853, 8.272, 9.916], [1.202, 10.078, 6.127], [2.55, 5.073, 8.208], [4.798, 6.534, 8.352], [10.31, 6.413, 11.488], [3.958, 4.222, 10.342], [6.364, 1.635, 6.063], [6.619, 4.175, 10.458], [6.475, 1.238, 7.645], [7.908, 3.224, 10.726], [3.366, 1.736, 6.417], [7.773, 1.135, 8.629], [0.888, 9.844, 7.718], [3.404, 7.021, 11.817], [8.456, 7.984, 7.295], [6.737, 3.186, 5.818], [10.409, 2.879, 16.145], [7.226, 0.184, 9.814], [1.851, 8.677, 5.534], [4.809, 3.218, 20.628], [4.795, 2.118, 24.268], [3.132, 1.022, 17.171], [8.334, 3.085, 20.504], [1.273, 8.177, 20.602], [3.044, 0.97, 24.692], [1.967, 4.018, 18.614], [3.108, 6.578, 17.317], [3.042, 10.035, 23.165], [6.547, 10.034, 23.163], [2.868, 3.75, 15.701], [4.795, 3.371, 22.686], [6.54, 7.227, 20.912], [6.547, 8.661, 24.633], [10.045, 8.66, 24.644], [8.306, 8.623, 22.681], [1.278, 9.588, 19.14], [3.042, 6.222, 24.693], [8.404, 1.601, 19.089], [4.795, 0.646, 22.877], [10.042, 4.78, 23.169], [8.294, 5.899, 22.873], [6.546, 0.969, 24.691], [3.069, 9.726, 21.016], [8.285, 8.287, 20.595], [4.794, 7.368, 24.265], [2.437, 4.595, 13.961], [1.286, 8.622, 22.681], [8.297, 3.373, 22.684], [8.375, 9.597, 18.939], [6.618, 9.777, 20.967], [4.875, 6.999, 19.091], [1.294, 0.65, 22.876], [3.041, 4.782, 23.171], [4.793, 5.896, 22.878], [1.368, 3.146, 20.436], [6.564, 4.484, 21.056], [6.546, 3.41, 24.639], [6.388, 1.963, 20.498], [8.297, 0.649, 22.873], [9.988, 9.736, 21.05], [9.971, 7.202, 20.771], [1.293, 3.371, 22.689], [3.04, 8.662, 24.633], [6.544, 6.221, 24.692], [8.297, 2.116, 24.267], [6.544, 4.783, 23.168], [6.513, 5.772, 19.383], [4.796, 8.621, 22.681], [2.992, 4.48, 21.02], [3.088, 7.208, 20.788], [6.706, 0.397, 19.223], [1.261, 6.633, 19.183], [10.145, 1.988, 20.849], [6.498, 5.691, 17.195], [8.296, 7.368, 24.264], [9.46, 7.932, 17.028], [10.04, 3.408, 24.643], [10.09, 0.486, 19.455], [1.871, 2.637, 16.982], [1.291, 7.369, 24.266], [10.213, 4.475, 20.684], [10.041, 6.217, 24.693], [10.045, 10.03, 23.167], [10.044, 0.965, 24.694], [1.292, 5.897, 22.877], [4.805, 8.402, 20.568], [5.979, 3.234, 15.592], [4.826, 9.923, 19.061], [3.15, 5.788, 19.251], [3.044, 3.411, 24.644], [1.294, 2.116, 24.271], [9.345, 9.806, 14.999], [8.925, 9.535, 16.739], [1.531, 1.226, 15.142], [5.13, 0.726, 15.058], [10.32, 5.304, 17.053], [6.749, 4.899, 15.65], [5.953, 1.706, 17.733], [4.828, 4.439, 19.08], [7.116, 10.157, 16.747], [2.151, 6.561, 14.714], [2.789, 7.629, 15.932], [4.195, 8.566, 15.375], [2.934, 0.309, 19.172], [10.079, 0.294, 17.274], [8.198, 4.404, 19.042], [3.249, 1.936, 20.367], [8.521, 4.65, 15.245], [3.137, 0.011, 15.105], [8.175, 6.926, 19.03], [0.457, 4.6, 14.346], [3.636, 5.74, 12.737], [9.87, 5.81, 19.015], [6.425, 1.408, 16.032], [6.009, 5.867, 14.471], [1.197, 1.677, 18.884], [10.09, 1.212, 14.714], [1.764, 9.099, 16.055], [8.041, 1.64, 15.252]]}, "structure_after_r2SCAN": {"cell_angstrom": [10.5, 10.5, 30.0], "elements": "O Si Si O O Si Si O O Si O O Si O O O O O Si O O O O O O O O O Si O O Si O O O Si Si O O O Si O O O Si O O Si O O Si Si Si O Si O O O O Si O O Si Si Si O Si Si O O O O Hf Hf O Hf Hf O O O Hf Hf O O O O O O O O O O Hf O O O Hf Hf Hf O O O O O O Hf O Hf O O O O O O O O O Hf Hf Hf O O O Hf O O O Hf O O Hf Hf Hf O O Hf O O Hf O O Hf O Hf O W O O O W O O O O W O Zr O O O O Zr O O O Zr W O O Zr O O", "tags": "1000101111101001001100001010101011101111000010000101110001101010001001101211121122121222121222211212211122211212112222212111111212112122221111221111111111111111111111111111", "positions_angstrom": [[10.252, 0.031, 10.167], [2.773, 7.508, 6.187], [5.548, 6.995, 6.992], [3.584, 1.217, 7.932], [2.493, 2.07, 10.121], [3.217, 6.475, 8.698], [10.384, 5.014, 10.691], [2.986, 3.166, 12.5], [3.819, 10.325, 10.316], [4.405, 9.854, 11.771], [8.289, 2.51, 9.308], [2.497, 7.604, 7.787], [10.684, 4.468, 15.577], [8.548, 8.969, 6.03], [0.393, 4.509, 6.766], [10.548, 8.957, 12.287], [6.854, 7.806, 7.504], [10.115, 5.268, 9.129], [3.757, 1.24, 9.529], [4.612, 8.253, 11.735], [9.142, 8.653, 8.6], [6.147, 5.694, 6.23], [2.276, 0.732, 5.8], [8.913, 0.657, 7.567], [1.317, 4.312, 10.884], [10.33, 0.14, 5.422], [10.586, 1.068, 12.751], [8.212, 4.478, 7.473], [9.99, 10.376, 11.793], [4.796, 1.503, 5.65], [9.175, 4.094, 11.268], [2.027, 4.667, 6.72], [3.084, 6.686, 10.247], [8.415, 10.241, 12.131], [5.138, 2.048, 9.88], [0.05, 9.358, 9.02], [5.325, 3.658, 9.651], [3.517, 10.287, 13.065], [5.831, 0.048, 12.023], [2.124, 7.628, 12.282], [6.69, 4.342, 6.931], [7.545, 0.778, 5.306], [4.416, 7.71, 6.035], [2.776, 3.269, 6.31], [7.218, 0.518, 11.416], [5.593, 3.934, 8.073], [2.401, 5.958, 5.752], [9.656, 5.201, 7.582], [9.346, 6.672, 6.971], [7.487, 2.095, 11.747], [8.824, 0.057, 6.035], [2.675, 3.449, 10.943], [0.754, 7.787, 11.453], [0.884, 8.268, 9.9], [1.202, 10.078, 6.127], [2.55, 5.073, 8.208], [4.798, 6.534, 8.352], [10.398, 6.414, 11.487], [3.948, 4.233, 10.252], [6.364, 1.635, 6.063], [6.623, 4.195, 10.462], [6.475, 1.238, 7.645], [7.923, 3.258, 10.71], [3.366, 1.736, 6.417], [7.773, 1.135, 8.629], [0.888, 9.844, 7.718], [3.541, 7.044, 11.749], [8.456, 7.984, 7.295], [6.737, 3.186, 5.818], [10.999, 2.907, 16.062], [7.323, 0.17, 9.831], [1.851, 8.677, 5.534], [5.584, 3.112, 20.327], [5.59, 1.989, 23.972], [3.87, 1.034, 16.938], [9.071, 2.932, 20.219], [2.064, 8.101, 20.309], [3.839, 0.841, 24.396], [2.579, 3.986, 18.408], [4.037, 6.413, 17.02], [3.836, 9.906, 22.869], [7.342, 9.905, 22.867], [3.464, 3.744, 15.523], [5.589, 3.242, 22.39], [7.342, 7.116, 20.638], [7.342, 8.532, 24.337], [10.84, 8.531, 24.348], [9.1, 8.494, 22.386], [2.046, 9.511, 18.85], [3.837, 6.093, 24.398], [9.124, 1.47, 18.779], [5.59, 0.517, 22.581], [10.837, 4.651, 22.873], [9.089, 5.77, 22.578], [7.34, 0.84, 24.395], [3.831, 9.621, 20.726], [9.078, 8.174, 20.304], [5.589, 7.24, 23.969], [2.904, 4.6, 13.837], [2.081, 8.494, 22.386], [9.092, 3.244, 22.388], [9.091, 9.454, 18.615], [7.399, 9.661, 20.658], [5.658, 6.904, 18.857], [2.088, 0.521, 22.58], [3.836, 4.653, 22.876], [5.588, 5.767, 22.582], [2.114, 3.016, 20.185], [7.334, 4.364, 20.764], [7.341, 3.282, 24.343], [7.156, 1.844, 20.251], [9.091, 0.52, 22.577], [10.745, 9.63, 20.72], [10.786, 7.09, 20.515], [2.088, 3.242, 22.393], [3.835, 8.533, 24.337], [7.339, 6.092, 24.396], [9.091, 1.987, 23.971], [7.339, 4.654, 22.872], [7.312, 5.681, 19.124], [5.59, 8.492, 22.386], [3.782, 4.369, 20.734], [3.86, 7.104, 20.527], [7.419, 0.297, 18.923], [2.063, 6.624, 18.844], [10.884, 1.859, 20.514], [7.173, 5.752, 16.968], [9.091, 7.24, 23.968], [9.467, 7.77, 16.389], [10.835, 3.28, 24.347], [10.824, 0.357, 19.088], [2.505, 2.586, 16.761], [2.086, 7.241, 23.97], [10.993, 4.369, 20.522], [10.836, 6.088, 24.398], [10.839, 9.902, 22.871], [10.839, 0.836, 24.398], [2.087, 5.768, 22.582], [5.584, 8.304, 20.287], [6.443, 3.364, 15.404], [5.553, 9.814, 18.779], [3.922, 5.7, 18.998], [3.839, 3.282, 24.348], [2.088, 1.987, 23.975], [9.591, 9.9, 14.74], [9.279, 9.462, 16.459], [2.08, 1.171, 15.095], [5.706, 0.748, 14.88], [10.988, 5.389, 16.834], [7.34, 4.987, 15.41], [6.519, 1.798, 17.633], [5.596, 4.354, 18.801], [7.562, 10.247, 16.683], [2.567, 6.57, 14.671], [3.464, 7.556, 15.789], [4.76, 8.495, 14.999], [3.684, 0.224, 18.886], [10.687, 0.082, 16.915], [8.998, 4.275, 18.786], [3.999, 1.847, 20.069], [9.092, 4.599, 15.117], [3.728, -0.035, 15.011], [9.018, 6.796, 18.776], [0.952, 4.581, 14.174], [3.986, 5.792, 12.627], [10.699, 5.668, 18.857], [6.896, 1.579, 15.9], [6.68, 6.011, 14.229], [1.924, 1.569, 18.59], [10.609, 1.196, 14.715], [2.522, 9.048, 16.148], [8.565, 1.756, 15.279]]}, "run_times": ["melt and quench of 2 cells with the learned potential PET-MAD, 64 runs (172 atoms): 2,809 to 6,011 s each on 4 vCPUs (AMD EPYC, Intel Xeon).", "r²SCAN relaxation, 128 runs (172 atoms): 131 to 934 s each on 16 vCPUs (AMD EPYC, Intel Xeon).", "HSE06 single point, 4 runs (172 atoms): 763 to 1,164 s each on 16 vCPUs (Intel Xeon)."]}